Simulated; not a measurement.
{"formula": "LaAu4Al4", "space_group": "P4_2/nmc", "property": "relaxed structure and formation energy", "method": {"name": "r²SCAN", "program": "our DFT code", "known_error": "On alloys and other crystals with few anions or none in our tests, it missed measured formation enthalpies by 0.05 eV per atom and volumes by 1.5% on average. Its competing phases and elements may have used any of our builds. Put on one zero, their energies agreed within 0.13 meV per atom in nine of ten, but about one magnetic run in fifty ended in another state."}, "notes": ["A learned potential took the relaxation's first steps, and DFT finished it. No distortion of lower symmetry was looked for, except any that an order of spins or orbitals brings, so the crystal may be unstable against one.", "The values with spin–orbit coupling rest on a further run, with no atom moved. All the others leave it out. In our tests on six compounds, our DFT code and VASP differed by 0.01 eV per atom on average in the coupling's effect on the formation energy.", "The hull is built from a list of measured and predicted phases of these elements, in the same method. Most of those were relaxed by a learned potential and then loosely by DFT, which in a few left the potential's cell as it was.", "In our tests the cohesive energies of 22 transition metals missed by 0.4 eV per atom on average, and a compound carries its elements' errors in proportion.", "The states at the Fermi level are averaged over about 0.1 eV.", "The formation energy is relative to double hcp La, fcc Au and fcc Al.", "Our list of phases has no other structure of this formula, so none was compared."], "caution": "Some of these results are doubtful; see the notes after them.", "structure": {"origin_choice": 2, "cell": {"a": 6.302, "c": 8.78}, "sites": [["La", "2a", 0.75, 0.25, 0.75], ["Au", "8g", 0.25, 0.031, 0.5631], ["Al", "8g", 0.25, 0.0213, 0.8561]], "relaxed_in": "r²SCAN", "before_relaxation": {"source": "a calculated one from the Alexandria database", "space_group": "P4_2/nmc", "origin_choice": 2, "cell": {"a": 6.339, "c": 8.852}, "sites": [["La", "2a", 0.75, 0.25, 0.75], ["Au", "8g", 0.25, 0.0289, 0.5623], ["Al", "8g", 0.25, 0.0241, 0.8552]]}}, "values": {"formation_energy_eV_per_atom": -0.621, "energy_above_hull_meV_per_atom": 52, "cohesive_energy_eV_per_atom": 4.18, "band_gap_eV": 0.0, "states_at_fermi_level_per_eV_per_atom": 0.38, "unenhanced_sommerfeld_coefficient_mJ_per_K2_per_mol_of_atoms": 0.89, "density_g_per_cm3": 9.86, "volume_Å3_per_atom": 19.37, "magnetic_order": "none", "formation_energy_with_spin_orbit_eV_per_atom": -0.649, "band_gap_with_spin_orbit_eV": 0.0, "states_at_fermi_level_with_spin_orbit_per_eV_per_atom": 0.37, "dimensions_of_bonding": 3, "is_polar": false, "nearest_neighbours_Å": {"Au–Al": 2.56, "La–Au": 3.27}, "neighbours": {"La": "12 Au (4 at 3.27 and 8 at 3.81 Å) and 8 Al at 3.59 Å", "Au": "5 Al (2 at 2.56, 1 at 2.57 and 2 at 2.70 Å), 1 Au at 2.76 Å and 3 La (1 at 3.27 and 2 at 3.81 Å) [3 more Au at 3.36 to 3.54 Å]", "Al": "5 Au (2 at 2.56, 1 at 2.57 and 2 at 2.70 Å), 3 Al (1 at 2.88 and 2 at 3.05 Å) and 2 La at 3.59 Å [1 more Al at 3.42 Å]"}, "lowest_mixture_of_other_formulas": [{"formula": "LaAu3Al2", "space_group": "Pnma", "share_of_atoms": 0.667, "formation_energy_eV_per_atom": -0.769, "structure_is_by_analogy": true}, {"formula": "AuAl2", "space_group": "Fm-3m", "share_of_atoms": 0.333, "formation_energy_eV_per_atom": -0.483, "structure_is_from": "the Materials Project"}], "energy_above_that_mixture_meV_per_atom": 52}, "notes_on_the_results": {"notes": ["In a separate calculation of its elastic constants at 0 K, a strain lowered the structure's energy, so it came out mechanically unstable. These values are for it undistorted.", "The relaxed crystal is itself among the listed phases, one from Alexandria.", "No lower state came from starting with parallel spins."]}, "run_times": {"relaxation_and_ground_state": ["The learned potential PET-MAD, first guess at the structure, which DFT may not use (18 atoms): 16 s on 4 vCPUs (AMD EPYC).", "Our DFT code, r²SCAN single point, 5 runs (18 atoms): from 13 s (96 k-points, light settings) to 27 s (256 k-points) on 4 vCPUs (AMD EPYC), summing to 1.8 min.", "Our DFT code, r²SCAN relaxation (18 atoms, 108 k-points, 4 steps): 12 s on 16 vCPUs (AMD EPYC).", "Our DFT code, r²SCAN single point with band energies (18 atoms, 150 k-points, bands at 88 k-points): 17 s on 16 vCPUs (AMD EPYC).", "Our DFT code, r²SCAN single point with density of states (18 atoms, 64 k-points, 512-point k-mesh for the density of states): 14 s on 16 vCPUs (AMD EPYC).", "Our DFT code, r²SCAN+SOC single point with density of states (18 atoms, 64 k-points, 512-point k-mesh for the density of states): 50 s on 16 vCPUs (AMD EPYC).", "Together these used 33 vCPU-minutes."]}}